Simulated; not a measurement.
{"formula": "ZnB2S4O16", "space_group": "P2_1/c", "property": "elastic stiffness", "method": {"name": "r²SCAN, from the stresses under strains of about 1% with the atoms relaxed, at 0 K", "program": "dft", "known_error": "In our tests of r²SCAN on semiconductors and insulators without moments, the bulk modulus was typically 6% from the measured one (167 crystals), and the shear modulus 4%, mostly too high (57)."}, "notes": ["The constants are the independent ones, in Voigt's notation, with x along a and y in the plane of a and b.", "The first three moduli are a polycrystal's, as Hill's means of Reuss's and Voigt's bounds, and they give the sound speeds and the Debye temperature. The hydrostatic bulk modulus is a single crystal's, in the limit of zero pressure. The minimum conductivity is Cahill's estimate of what vibrations alone would carry in the same solid fully disordered, at high temperature, and isn't the crystal's.", "An elastically stable crystal can still have unstable vibrations.", "The remaining notes are on the crystal's structure and ground state.", "The gap in r²SCAN is typically 20 to 30% too narrow, by our tests."], "caution": "Some of these results are doubtful; see the notes after them.", "structure": {"cell": {"a": 7.872, "b": 8.128, "c": 9.633, "beta": 118.6}, "sites": [["Zn", "2a", 0, 0, 0], ["B", "4e", 0.2813, 0.0524, 0.6288], ["S", "4e", 0.0021, 0.6243, 0.1662], ["S", "4e", 0.4453, 0.1482, 0.1674], ["O", "4e", -0.0001, 0.1329, 0.186], ["O", "4e", 0.0622, 0.7285, 0.619], ["O", "4e", 0.1268, 0.021, 0.6724], ["O", "4e", 0.2023, 0.0741, 0.4566], ["O", "4e", 0.2868, 0.0326, 0.088], ["O", "4e", 0.3697, 0.2024, 0.7181], ["O", "4e", 0.4187, 0.5809, 0.1666], ["O", "4e", 0.4525, 0.6917, 0.415]], "relaxed_in": "r²SCAN", "starting_structure": "a calculated one from the Open Quantum Materials Database"}, "values": {"bulk_modulus_GPa": 53.9, "shear_modulus_GPa": 29.7, "young_modulus_GPa": 75.2, "poisson_ratio": 0.27, "elastically_stable": true, "elastic_constants_GPa": {"C11": 66.1, "C12": 50.2, "C13": 43.8, "C22": 138, "C23": 45.1, "C33": 89.9, "C44": 31.2, "C55": 49.2, "C66": 37.3, "C15": 29.0, "C25": 22.6, "C35": 19.1, "C46": 11.6}, "density_g_per_cm3": 2.89, "hydrostatic_bulk_modulus_GPa": 44.2, "bulk_modulus_bounds_GPa": [44.2, 63.6], "shear_modulus_bounds_GPa": [25.5, 33.9], "universal_anisotropy_index": 2.1, "bulk_over_shear_modulus": 1.82, "young_moduli_along_x_y_z_GPa": [31.6, 98.0, 59.5], "linear_compressibilities_along_x_y_z_per_TPa": [15.6, 1.86, 5.16], "longitudinal_sound_speed_km_per_s": 5.69, "transverse_sound_speed_km_per_s": 3.2, "mean_sound_speed_km_per_s": 3.56, "debye_temperature_K": 467, "minimum_lattice_thermal_conductivity_W_per_m_K": 1.3}, "ground_state": {"method": "r²SCAN", "program": "dft", "energy_above_hull_meV_per_atom": 0, "magnetic_order": "none"}, "notes_on_the_results": {"notes": ["The crystal is so anisotropic that its polycrystal's bulk modulus, and what follows from that, is only a rough guide."]}, "run_times": {"this_property": ["r²SCAN relaxation in a fixed cell for the elastic constants, 9 runs (46 atoms, 36 k-points): from 26 s (7 steps) to 66 s (6 steps) on 16 vCPUs, summing to 6.6 min."]}}